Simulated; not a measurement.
{"formula": "CdZnSe2", "space_group": "R3m", "property": "vacancy", "of": {"defect": "Cd vacancy", "charge": 0}, "method": {"name": "r²SCAN+rVV10 supercell, relaxed in a fixed cell", "program": "dft", "known_error": "In 25 pure metals the vacancy's energy was 0.3 eV from the measured one on average and up to 1.1 eV off, and five vacancies other than O's in compounds with a gap were 0.2 to 1.1 eV too low; no alloy or metallic compound was checked, and of magnetic compounds only two oxides, whose O vacancies were 0.3 and 0.9 eV too high."}, "notes": ["It is in a supercell of 64 atoms that repeats every 11.7 Å.", "In the compound the chemical potential of Cd is at most its element's, and wherever it is lower, the vacancy costs less by as much.", "This functional tends to spread holes that may really be localised, with a distortion and a deep level, and no starting structure was made to localise a single one.", "Only the neutral defect was calculated, though in a crystal with a gap a charged one may cost less.", "The remaining notes are on the crystal's structure and ground state.", "The gap in r²SCAN+rVV10 is typically 20 to 30% too narrow, by our tests."], "values": {"formation_energy_with_its_atom_put_in_its_element_eV": 3.26, "the_same_with_no_atom_moved_eV": 3.8, "element_as": "hcp Cd (space group P6_3/mmc)", "change_of_net_moment_muB": null}, "structure": {"cell": {"a": 4.135, "c": 20.51}, "sites": [["Cd", "3a", 0, 0, 0], ["Zn", "3a", 0, 0, 0.4974], ["Se", "3a", 0, 0, 0.1282], ["Se", "3a", 0, 0, 0.6161]], "relaxed_in": "r²SCAN+rVV10", "starting_structure": "a calculated one from the Materials Project"}, "ground_state": {"method": "r²SCAN+rVV10", "program": "dft", "energy_above_hull_meV_per_atom": 27, "magnetic_order": "none"}, "notes_on_the_results": {"notes": ["Relaxing moves the nearest atoms: 4 Se by 0.18 to 0.35 Å inwards. The distances that shorten by 0.4 Å or more, to under 3.6 Å, are 3 Se–Se from 4.14 to 3.51 Å.", "It has a moment of 0.74 μB. This cell's electrons don't divide between the spins in whole numbers, as a lone defect's would, so its moment is unsure. The crystal's gap in r²SCAN+rVV10 is 1.18 eV, and the vacancy leaves 2.0 holes in the valence band or near it. Electrons or holes crowd the band of so small a cell, and an estimate of that, 0.11 eV, has been taken off the energy. Even so, the vacancy's energy can lie 0.5 eV from a lone one's.", "A learned potential (PET-OMat) gave DFT its first guess, and found no other low minimum by pushing the atoms around this vacancy. From the undistorted crystal, DFT reached the same energy. Two further starting structures for DFT had a new bond between two of the vacancy's anions. Those gave no clearly lower form. Also relaxed: the same site from a starting structure with bonded anions, 0.23 eV higher (its largest move is Se's 1.26 Å and its shortest new contact is Se–Se at 2.41 Å); the same site from a starting structure with bonded anions, 0.27 eV higher (its largest move is Se's 0.85 Å and its shortest new contact is Se–Se at 2.46 Å). A hybrid might put the form with bonded anions lowest, since a functional without exact exchange favours holes that are spread out. HSE with 34.5% exact exchange and spin–orbit coupling puts the Te–Te pair of CdTe's Cd vacancy 0.52 eV under the tetrahedral form (Kavanagh et al., arXiv:2103.00984).", "The remaining notes are on the crystal's structure and ground state.", "Another structure of this formula, one built by analogy in space group I-42d, lies 23 meV per atom below the crystal."]}, "run_times": {"this_property": ["The learned potential PET-OMat, relaxations of a supercell with a vacancy (63 atoms, 1 defect position): 25 s on 16 vCPUs (Intel Xeon).", "r²SCAN+rVV10 relaxation in a fixed cell, 7 runs (4 k-points): from 42 s (64 atoms, 4 steps) to 61 s (63 atoms, 6 steps) on 16 vCPUs (Intel Xeon), summing to 6.0 min.", "r²SCAN+rVV10 single point, 10 runs (63 atoms, spin-polarised): from 28 s (4 k-points) to 1.7 min (3×3×3 k-mesh) on 16 vCPUs (Intel Xeon), summing to 9.1 min.", "r²SCAN+rVV10 single point, 2 runs (4 atoms): 6 s (64 k-points) and 10 s (432 k-points) on 4 vCPUs (Intel Xeon).", "Together these used 4.1 vCPU-hours.", "Its runs, timed or not, include those on the perfect crystal, but not any shared ones behind its element's energy."]}}